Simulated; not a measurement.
{"formula": "Ca2Cu3O5", "space_group": "Cmmm", "property": "magnetic ordering temperature, exchange couplings and magnons", "method": {"name": "r²SCAN linear response, with a classical Monte Carlo", "program": "The DFT code and UppASD 6.0.2"}, "notes": ["The spins are turned slightly, with all the electrons free to relax, and the energy is mapped on E = −Σ J e·e over pairs of unit vectors, so a positive J favours parallel spins.", "The Curie–Weiss temperature is much rougher than an ordering temperature, and can have the wrong sign where couplings compete.", "A coupling's neighbours are the number of such pairs that an atom of its first site has, on average.", "With the same couplings, quantum spins S would have mean-field and Curie–Weiss temperatures (S + 1)/S times as large as these classical ones.", "An element's sites are numbered as they come in the structure.", "The remaining notes are on the crystal's structure and ground state.", "r²SCAN can choose the wrong magnetic order, or give one to a crystal that really has none."], "caution": "Some of these results are doubtful; see the notes after them.", "structure": {"cell": {"a": 3.857, "b": 19.075, "c": 3.193}, "sites": [["Ca", "4i", 0, 0.1005, 0], ["Cu", "2c", 0.5, 0, 0.5], ["Cu", "4j", 0, 0.3004, 0.5], ["O", "2d", 0, 0, 0.5], ["O", "4j", 0, 0.2, 0.5], ["O", "4j", 0, 0.3999, 0.5]], "relaxed_in": "r²SCAN", "starting_structure": "a calculated one, made by putting other elements into a structure from the Materials Project or the Crystallography Open Database and relaxing it with the learned potential PET-OMat"}, "values": {"neel_temperature_K": null, "mean_field_temperature_K": 476, "curie_weiss_temperature_K": -317, "model_keeps_the_order": true, "magnon_bandwidth_meV": 518, "fastest_magnon_speed_km_per_s": 200, "mean_spins_with_what_they_induce_μB": {"Cu1": 0.6, "Cu2": 0.66}, "chief_couplings": [{"pair": "Cu2–Cu2", "distance_Å": 2.72, "neighbours": 2, "spins": "half opposed", "J_meV": 4.3}, {"pair": "Cu2–Cu2", "distance_Å": 3.19, "neighbours": 2, "spins": "opposed", "J_meV": -0.7}, {"pair": "Cu2–Cu2", "distance_Å": 3.86, "neighbours": 2, "spins": "opposed", "J_meV": -38.2}, {"pair": "Cu2–Cu2", "distance_Å": 7.61, "neighbours": 1, "spins": "parallel", "J_meV": -7.6}, {"pair": "Cu1–Cu1", "distance_Å": 3.19, "neighbours": 2, "spins": "opposed", "J_meV": -1.2}, {"pair": "Cu1–Cu1", "distance_Å": 3.86, "neighbours": 2, "spins": "opposed", "J_meV": -25.5}, {"pair": "Cu1–Cu2", "distance_Å": 3.81, "neighbours": 2, "spins": "opposed", "J_meV": -18.7}, {"pair": "Cu1–Cu2", "distance_Å": 5.42, "neighbours": 4, "spins": "parallel", "J_meV": 9.2}, {"pair": "Cu1–Cu2", "distance_Å": 8.6, "neighbours": 4, "spins": "opposed", "J_meV": -3.0}]}, "ground_state": {"method": "r²SCAN", "program": "dft", "energy_above_hull_meV_per_atom": 28, "magnetic_order": "antiferromagnetic"}, "notes_on_the_results": {"notes": ["In this calculation it is an insulator.", "All of one atom's couplings add up to: Cu1 +132, Cu2 +117 meV. In such a sum each counts as positive where it favours this order. The model fades them out between 7 and 14 Å, and each sum is of the faded ones, though the chief couplings are given whole. In the model, parallel spins lie 102 meV per spin above this order, with the structure held.", "This order isn't quite stable in the model, but cooling it in UppASD finds nothing that is lower by a thousandth of its energy.", "In a classical Monte Carlo (UppASD) it orders at 154 K, against 476 K in mean field. In one direction the order has next to no stiffness, so the Monte Carlo's figure depends much on the shape of the sample that was simulated, and isn't given as a value.", "The magnons are from linear spin-wave theory without anisotropy. The long waves' speed in the slowest direction couldn't be settled.", "The response is on a k-mesh of 128 points, with a smearing of 0.05 eV.", "On Cu, r²SCAN's magnons are probably too high, as Sr₂CuO₂Cl₂'s are by nearly half.", "The remaining notes are on the crystal's structure and ground state.", "Learned potentials relaxed some other structures of this formula and put them higher, and DFT didn't calculate them, so one may still be lower.", "Without a U, the gap in r²SCAN of a compound with moments on an open d shell can be several times too narrow."]}, "run_times": {"this_property": ["r²SCAN single point (20 atoms, 72 k-points, spin-polarised, light settings): 7 s on 16 vCPUs (AMD EPYC).", "r²SCAN single point with exchange couplings (20 atoms, 128 k-points, spin-polarised): 3.1 min on 16 vCPUs (Intel Xeon).", "UppASD, classical Heisenberg Monte Carlo temperature scan with the model's ground state and spin waves (6 spins and 906 couplings per cell, supercells of some thousands of spins): 6.4 min on 2 vCPUs (AMD EPYC).", "Together these used 65 vCPU-minutes."]}}